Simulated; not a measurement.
{"formula": "NaY2SbO6", "space_group": "R3", "property": "effective masses", "method": {"name": "r²SCAN without spin–orbit coupling or phonons, as the bare bands' conductivity masses, averaged over each edge's carriers at 300 K", "program": "The DFT code and BoltzTraP2 26.3.1", "known_error": "We have no test on bands as narrow as its holes', whose masses depend strongly on the functional, and whose real carriers often hop as small polarons, while in our tests the electrons' masses of 12 semiconductors were 8% off HSE06's."}, "notes": ["A carrier's mass is the harmonic mean over directions.", "The distance to the next band is the least at one k-point, among the states within 0.1 eV of the edge.", "Coordinates of k are in the reciprocal axes of the conventional cell.", "The remaining notes are on the crystal's structure and ground state.", "The gap in r²SCAN is typically 20 to 30% too narrow, by our tests."], "caution": "Some of these results are doubtful; see the notes after them.", "values": {"electron_mass_mₑ": 0.57, "electron_masses_by_direction_mₑ": {"in the ab plane": 0.58, "along c": 0.53}, "electron_density_of_states_mass_mₑ": 0.55, "effective_density_of_conduction_states_at_300_K_per_cm3": 1e+19, "conduction_bottom_at": "Γ", "distance_to_the_next_conduction_band_eV": 2.35, "hole_mass_mₑ": 10, "hole_masses_by_direction_mₑ": {"in the ab plane": 8.8, "along c": 14}, "hole_density_of_states_mass_mₑ": 24, "effective_density_of_valence_states_at_300_K_per_cm3": 2.9e+21, "valence_top_at": "near k = (0.33, −0.03, 1.44)", "distance_to_the_next_valence_band_eV": 0.02}, "structure": {"cell": {"a": 5.632, "c": 14.843}, "sites": [["Na", "3a", 0, 0, 0], ["Y", "3a", 0, 0, 0.22], ["Y", "3a", 0, 0, 0.7257], ["Sb", "3a", 0, 0, 0.5181], ["O", "9b", 0.0441, 0.3471, 0.1178], ["O", "9b", 0.063, 0.6716, 0.2729]], "relaxed_in": "r²SCAN", "starting_structure": "a calculated one from the Alexandria database"}, "ground_state": {"method": "r²SCAN", "program": "dft", "energy_above_hull_meV_per_atom": 63, "magnetic_order": "none"}, "notes_on_the_results": {"notes": ["HSE06 puts the valence top at zone-boundary point k = (0.5, 0, 0.5), so the holes' masses may differ from these."]}, "run_times": {"this_property": ["r²SCAN single point with band energies, 3 runs (10 atoms, 4×4×4 k-mesh): from 5 s (bands at 1 k-point) to 21 s (bands at 142 k-points) on 4 vCPUs (Intel Xeon), summing to 40 s.", "r²SCAN single point with band energies, 3 runs (10 atoms, 4×4×4 k-mesh): from 10 s (bands at 302 k-points) to 23 s (bands at 320 k-points) on 16 vCPUs (Intel Xeon), summing to 44 s.", "BoltzTraP2, band interpolation and Boltzmann transport (10 atoms, 5 bands, 478 irreducible k-points): 12 s on 4 vCPUs (AMD EPYC).", "Together these used 15 vCPU-minutes."]}}